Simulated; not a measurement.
{"film": "amorphous In–Ga–Zn oxide (In:Ga:Zn = 4:1:1)", "defect": "an added H₂ molecule", "series": "H₂ molecules in amorphous In–Ga–Zn oxide (In:Ga:Zn = 4:1:1), from site to site", "method": "Plane-wave PAW DFT in our DFT code, at the one k-point (¼, ¼, ¼) and at the film's own fixed lattice. r²SCAN found the structures, with the middle of a smooth cutoff at 330 eV in the searches and then at 540 eV. HSE06, DD-PBE0 and HISS are single points at those structures, at 510 eV. DD-PBE0 has 1/ε∞ = 0.257 of exact exchange, by the film's calculated ε∞, and HISS is a double range-separated hybrid. An even number of electrons was relaxed without spin, and then tested for a lower magnetic state in r²SCAN, but in the hybrids only at saddles with a narrow gap. \"HSE06, relaxed\" is no single point, but has each structure converged again in HSE06. At each charge DFT relaxed starting structures about the site, and for a full shell that stayed there a learned potential proposed more. The lowest form at the site was taken, which needn't be the lowest in the cell. Where hops were searched, it then settled, step by step, into any lower minimum that it reaches with its electrons kept, either over less than 0.2 eV or, if that minimum is no hop away, by a way no higher than its lowest hop. Values are for the settled form unless they say otherwise. Only intact H₂ was searched, and a split pair may lie lower. Its turning is treated as a harmonic vibration, which is crude in a wide void. A formation energy has the Fermi level at the conduction edge, counts O from ½O₂ and H from ½H₂ at rest, and has Kumagai and Oba's correction for a charge's images. A level (q/q′) is the Fermi level at which those charges tie. Levels are counted from the same method's conduction edge in the perfect cell, with its atoms at rest, so a negative one is in the gap and a positive one in the band. That edge is at Γ, from a 2×2×2 mesh. Electrons that spread over more than a quarter of the atoms are the band's, and give no value. Atoms' shares and charges, lengths and harmonic wavenumbers are r²SCAN's. A free energy adds the ideal gas and three modes for each atom that comes or goes, and no other change in the film's vibrations or edges. To see whether the glass itself had relaxed, each full shell's form was undone, with any missing O put back in the best of up to 25 holes. A form one hop away wasn't, and may include such a gain. It's the end of one of the lowest few hops, and others may end lower. In, Ga and Zn count as bonded to O within 2.65, 2.35 and 2.5 Å, and to H within 2.45, 2.2 and 2.25. A bond to O is broken or made if it passes that by 0.15 Å on both sides. Coordinates are in Å from the O, the vacant site, the H or the middle of two H.", "film's_making": "The film is modelled by 7 cubic, periodic and stoichiometric cells of 174 atoms, with no surface and no hydrogen of their own. A learned potential cooled each from a melt, at 10 K/ps from 1,900 to 700 K, at no pressure. 1 more of this film's cells was dropped for beginning to crystallise. r²SCAN relaxed the cells to zero pressure, though a cube keeps a shear stress of about 1 GPa, and aged them: it put a vacancy (neutral, and +2) or a proton at each O, or a hydride beside each metal atom, relaxed, undid that and relaxed again, and kept any form that was over 0.04 eV lower with no O–O or metal–metal bond. A wider search can still find lower ones. A sputtered or ALD film isn't made so, and its structure may differ.", "known_errors": "At 34 sites r²SCAN's search was repeated with twice the effort and another seed. Of their 60 forms, 49 kept their energy within 0.05 eV. Seven came out lower, by up to 0.4 eV (about 30% of r²SCAN's gap), and four higher, by up to 0.75. Forms in five compositions were relaxed again in cells eight times as large, in r²SCAN at the lower cutoff and with no new search. Some bare vacancies then gave their electrons to the band, and fell by 0.4 to 1.5 eV (30% of r²SCAN's gap or more), so the small cell can hold forms that a film wouldn't. They were all three neutral ones whose filled level lay within 0.3 eV of the conduction edge, three of 13 from there to 0.7, and seven of nine at +1 within 0.6, but none of 13 deeper forms. With electrons kept at the defect, 39 levels moved by 0.05 eV (root mean square; 4% of that gap), and 81 formation energies by 0.06, but 20 others, in which more than five atoms move over 0.5 Å, by 0.18 (15%). At the same structures, 16 r²SCAN levels differed in VASP by 0.04 eV, and 40 formation energies by 0.07 (root mean squares; 3 and 5% of the gap). From each method's conduction edge, 29 levels lay on average 0.57 eV higher in r²SCAN than in the RPA with G₀W₀'s edge, and 0.40 higher in HSE06 (19 and 14% of G₀W₀'s gap). DD-PBE0's and HISS's differed from the RPA's by 2 and 5% of it (root mean squares), though their gaps are 17% wider.", "lab_check": "We found no measured energy of H₂ in such a film, so that is unchecked. In crystalline ZnO, r²SCAN's harmonic H–H stretch was 1.4% under the one that measured lines imply.", "cell": {"atoms": "In48 Ga12 Zn12 O102", "side_Å": 13.16, "film's_density_g/cm³": 6.37}, "site": "cell 1, site 143, an O that was chosen beside its cell's widest void", "cell's_gap_eV": {"r²SCAN": 1.07, "HSE06": 2.11, "DD-PBE0": 2.86, "HISS": 2.98, "HSE06, relaxed": 2.19}, "charges": [{"charge": "0", "starting_structures": "33, of which 4 went to another place or bonding", "hydrogen_is": "H₂", "hydrogen": [{"nearest_O_Å": 2.012, "other_H_Å": 0.754, "Bader_charge_e": 0.06}, {"nearest_O_Å": 2.478, "other_H_Å": 0.754, "Bader_charge_e": -0.09}], "from_the_chosen_site_Å": 2.26, "film's_change": {"furthest_move": "O by 0.09 Å"}, "atoms_within_3.5_Å_xyz": "H -0.25 -0.01 0.28; H 0.25 0.01 -0.28; O -1.77 -0.81 1.33; O -1.31 2.28 0.60; O 2.61 -0.74 -0.38; In 2.25 -0.47 1.57; In -1.64 1.82 -1.39; Zn 1.47 -1.95 -1.41; O 2.19 1.65 0.78; Zn 2.33 1.27 -1.15; O 0.30 1.93 -2.15; O -2.24 -0.14 -1.93; O 0.47 -2.99 -0.02; In -2.61 -1.62 -0.46; In 0.51 2.71 1.52; O 0.24 -1.54 -2.75; O 0.73 -1.14 2.90; In -0.63 -2.54 1.90", "H's_wavenumbers_cm⁻¹": [4172, 691, 551, 538, 432, 280], "formation_energy_eV": {"r²SCAN": 0.16, "HSE06": 0.26, "DD-PBE0": 0.25, "HISS": 0.16}, "a_lower_form_one_hop_away": {"hop": "from H₂ to one H on metal and a hydroxyl", "barrier_in_r²SCAN_eV": 0.35, "formation_energy_eV": {"r²SCAN": -0.21, "HSE06": -0.21, "DD-PBE0": -0.23, "HISS": -0.33, "HSE06, relaxed": -0.2}}, "to_add_for_a_free_energy_eV": {"for its H, against 0.05 bar of H₂": {"100 °C": 0.62, "250 °C": 0.84, "400 °C": 1.05}}}], "notes": ["At charge 0, relaxing in HSE06 led to another structure, with a move of 0.8 Å, so that has no value."], "note_on_the_runs": "A run of rough relaxations has up to four, with the time of all and the steps of the longest.", "run_times": ["rough r²SCAN relaxations of a search, in our DFT code, 11 runs (174 to 176 atoms): 38 to 411 s each on 8 vCPUs (AMD EPYC, Intel Xeon).", "relaxations with a learned potential, and not DFT (176 atoms): 8 s on one shared H100.", "r²SCAN relaxation and single point, in our DFT code (176 atoms): 246 s on 8 vCPUs (AMD EPYC).", "single points in HSE06, DD-PBE0, HISS, with the search for lower states, in our DFT code, 2 runs (174 to 176 atoms): 43 to 53 s each on one H200.", "HSE06 relaxation and single point, in our DFT code, 2 runs (174 to 176 atoms): 23 to 26 s each on one H200.", "r²SCAN force constants by finite differences, in our DFT code (176 atoms): 430 s on 8 vCPUs (AMD EPYC).", "the molecule H₂ in each method, in our DFT code (2 atoms): 136 s on one H200.", "r²SCAN relaxation and single point, in our DFT code (174 atoms): 14 s on one H200.", "single points in r²SCAN, HSE06, DD-PBE0, HISS, with the search for lower states, in our DFT code (174 atoms): 149 s on one H200.", "single points in HSE06, with the search for lower states, in our DFT code (174 atoms): 40 s on one H200."]}